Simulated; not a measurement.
{"film": "amorphous In–Ga–Zn oxide (In:Ga:Zn = 5:1:6)", "defect": "an oxygen vacancy", "method": "Plane-wave PAW DFT in VASP 6.6.1, with the potentials In_d, Ga_d_GW, Zn, O and H, at 450 eV, in a periodic amorphous cell of about 72 metal atoms, made self-consistent at the one k-point (¼, ¼, ¼). Each run begins with a rough one in PBEsol, which in a charged cell gives a BRMIX warning, as it starts from neutral atoms. Every run is a single point at a structure that r²SCAN relaxed in our DFT code, in a cell that a learned potential had quenched. A defect's structure is a minimum from a search about one site. It needn't be the lowest there, nor its charge the stable one. The cell has one defect for about 100 O, and a uniform background cancels any charge. Its O are matched to the perfect film's by the least movement, which also names any vacant site, and a distance from the defect is from the nearest of that site and its H. r²SCAN and LAK are meta-GGAs, and HSE06 is a screened hybrid. A quadrupole coupling, as NMR sees it, is C_Q = eQV_zz/h, where V_zz is the largest principal value in size of the electric field gradient at the nucleus, with the atoms at rest and no spin. η is that tensor's asymmetry, from 0 to 1, and near 1 the sign of C_Q means little. Q is 2.85783 for ²H, −25.58 for ¹⁷O, 772 for ¹¹⁵In, 107 for ⁷¹Ga and 122 for ⁶⁷Zn, in mb (Pyykkö, Mol. Phys. 116, 1328, 2018), the last good to 8%. The cores are frozen, so their polarisation is left out. The atoms described are any H, any hydroxyl's O, the nearest metal to any H on metal and, where electrons are trapped, the nearby metal or pair of metals whose spheres gain most s electrons in r²SCAN. Beside an H, those must also match the metals that hold the electrons in our DFT code. If that leaves no O or no metal, the most changed one is added, which is that within 4 Å whose 1s level the defect moves most, up or down. In, Ga and Zn count as bonded to O within 2.65, 2.35 and 2.5 Å, and to H within 2.45, 2.2 and 2.25, and H to O within 1.3.", "film's_making": "The film is modelled by 7 cubic, periodic and stoichiometric cells of 162 atoms, with no surface and no hydrogen of their own. A learned potential cooled each from a melt, at 10 K/ps from 1,900 to 700 K, at no pressure. 1 more of this film's cells was dropped for beginning to crystallise. r²SCAN relaxed the cells to zero pressure, though a cube keeps a shear stress of about 1 GPa, and aged them: it put a vacancy (neutral, and +2) or a proton at each O, or a hydride beside each metal atom, relaxed, undid that and relaxed again, and kept any form that was over 0.04 eV lower with no O–O or metal–metal bond. A wider search can still find lower ones. A sputtered or ALD film isn't made so, and its structure may differ.", "known_errors": "Against PySCF's r²SCAN with all electrons in 11 small molecules, the gradients at In, Ga and Zn were on average 10 to 12% too small with the usual potentials, and 2 to 4% with semicore ones, which free the next s and p shells. With either they were about 4% too small at O, and 3% too large at H. In four cells of amorphous InGaZnO₄, semicore potentials raised In's by 10%, Ga's by 9% and Zn's by 4%. No value here is corrected for that. In five defects' cells with the usual potentials, a cutoff of 600 eV or four k-points moved an element's in r²SCAN by under 1% on average. No larger cell was tried, and no second code has repeated a film.", "lab_check": "Against seven measured couplings of Zn, Ga and O in crystalline oxides and hydroxides, r²SCAN's median miss was 20%, which misses our bar of 15%, LAK's 20% and HSE06's 18%. r²SCAN's were 20 to 26% too small at three Ga, 43% at the one Zn, and up to 17% too large at three O. With semicore potentials, which we tried afterwards, its median miss was 18%. We found none at In or H, or in a film.", "series": "Quadrupole couplings: oxygen vacancies in amorphous In–Ga–Zn oxide (In:Ga:Zn = 5:1:6)", "cell": {"name": "cell 1, site 137", "atoms_with_no_defect": "In30 Ga6 Zn36 O90", "side_Å": 12.66, "film's_density_g/cm³": 6.14}, "charge": "0", "metals_about_the_vacant_site_in_the_perfect_film": "InZn3", "atoms_within_4_Å_of_the_defect_or_described_below,_by_their_numbers_in_this_cell,_xyz_in_Å": "the vacant site: 0.00 0.00 0.00; In 18: -0.23 0.69 -1.34; Zn 70: 0.80 0.88 0.99; Zn 71: 1.59 -1.73 0.29; O 96: -0.56 -1.20 -2.30; O 127: 1.92 -0.48 1.78; O 117: -2.36 0.87 -1.01; O 97: -0.36 0.96 2.70; Zn 67: -1.92 0.00 2.22; O 140: 0.23 -3.15 0.15; O 121: 2.50 -1.54 -1.40; O 131: 1.02 2.84 1.30; O 75: 0.40 2.73 -1.83; O 89: -2.74 -1.43 1.29; O 78: 2.91 1.57 -0.58; In 9: -3.29 -0.98 -0.81; O 145: 1.38 0.59 -3.19; Zn 58: 1.36 -1.36 -3.07; In 28: -1.59 -3.20 1.16; O 112: -2.84 1.76 1.76; Ga 35: 0.65 3.78 -0.25; In 19: -1.14 2.98 2.24; In 5: -0.84 -3.33 -1.88; Zn 60: -3.01 2.57 -0.28", "about_this_form": ["In r²SCAN this form's highest filled level lies over the conduction edge or within 0.3 eV of it, so in a larger cell the band may take its electrons."], "nuclei": [{"nucleus": "¹⁷O of atom 97", "is": "the most changed O within 4 Å", "neighbours_(and_how_many_O_each_metal_has)": "Zn at 1.89 Å (4 O), Zn at 1.91 Å (4 O), Zn at 2.07 Å (3 O), In at 2.21 Å (7 O)", "from_the_defect_Å": 2.88, "in_the_perfect_film": "Zn at 1.88 Å (4 O), Zn at 2.00 Å (5 O), In at 2.13 Å (7 O), Zn at 2.32 Å (5 O)", "moved_from_there_Å": 0.1, "in_the_perfect_film_in_r²SCAN": {"C_Q_MHz": 3.57, "η": 0.89}, "C_Q_MHz": {"r²SCAN": 2.51, "LAK": 2.45, "HSE06": 2.53}, "η": {"r²SCAN": 0.93, "LAK": 0.88, "HSE06": 0.89}}, {"nucleus": "¹¹⁵In of atom 18", "is": "a metal with a share of the trapped electrons", "neighbours": "O at 2.14, 2.17, 2.19 and 2.46 Å; nearest metal Zn at 2.54 Å", "from_the_defect_Å": 1.52, "in_the_perfect_film": "O at 2.10, 2.15, 2.18, 2.18, 2.21 and 2.25 Å; nearest metal Zn at 3.11 Å", "moved_from_there_Å": 0.59, "s_electrons_gained_in_r²SCAN": 0.16, "in_the_perfect_film_in_r²SCAN": {"C_Q_MHz": 87, "η": 0.89}, "C_Q_MHz": {"r²SCAN": -170, "LAK": -182, "HSE06": -182}, "η": {"r²SCAN": 0.55, "LAK": 0.56, "HSE06": 0.56}}, {"nucleus": "⁶⁷Zn of atom 70", "is": "a metal with a share of the trapped electrons", "neighbours": "O at 1.93, 2.00 and 2.07 Å; nearest metal In at 2.54 Å", "from_the_defect_Å": 1.54, "in_the_perfect_film": "O at 1.94, 1.94, 1.98, 2.12 and 2.33 Å; nearest metal Zn at 2.75 Å", "moved_from_there_Å": 0.54, "s_electrons_gained_in_r²SCAN": 0.09, "in_the_perfect_film_in_r²SCAN": {"C_Q_MHz": -20.4, "η": 0.35}, "C_Q_MHz": {"r²SCAN": 19.5, "LAK": 20.4, "HSE06": 20.6}, "η": {"r²SCAN": 0.31, "LAK": 0.25, "HSE06": 0.24}}], "other_atoms_within_4_Å": {"columns": "the atom (and its neighbours), its distance from the defect in Å, C_Q in MHz in the perfect film in r²SCAN, the same here in r²SCAN, LAK and HSE06, and η here in r²SCAN", "rows": ["Zn 71 (4 O) 2.37 11.4 28.9 29.3 29.1 0.16", "O 96 (In3Zn) 2.65 -1.75 1.61 -1.52 1.78 0.93", "O 127 (InZn3) 2.66 4.15 3.34 3.18 3.41 0.18", "O 117 (In2Zn, was In2Zn2) 2.71 4.42 5.66 5.41 5.91 0.47", "Zn 67 (4 O, was 5 O) 2.93 18.4 -32.1 -32.3 -33.5 0.56", "O 140 (In3Zn) 3.16 2.54 2.56 2.46 2.64 0.54", "O 121 (InZn3) 3.26 2.16 2.37 2.30 2.49 0.29", "O 131 (InGaZn2) 3.28 -3.66 -3.15 -3.04 -3.27 0.46", "O 75 (In2GaZn) 3.31 1.84 -1.39 -1.42 -1.43 0.20", "O 89 (In3Zn) 3.35 2.82 1.60 1.62 1.60 0.90", "O 78 (In2Zn, was In2Zn2) 3.36 1.19 2.80 2.76 2.92 0.07", "In 9 (5 O) 3.52 -113 -143 -143 -156 0.56", "O 145 (In2Zn2) 3.52 2.18 2.91 2.66 3.08 0.10", "Zn 58 (5 O, was 4 O) 3.63 12.7 15.4 15.8 15.6 0.29", "In 28 (5 O) 3.76 120 77 76 81 0.81", "O 112 (In2Zn2) 3.78 -2.81 -3.59 -3.41 -3.80 0.20", "Ga 35 (4 O, was 5 O) 3.85 -22.4 23.2 23.5 24.0 0.89", "In 19 (7 O) 3.90 241 176 175 184 0.84", "In 5 (6 O) 3.92 176 -191 -191 -199 0.94", "Zn 60 (5 O) 3.97 -23.8 -26.9 -27.6 -28.3 0.55"]}, "run_times": ["r²SCAN ground state, with core levels and field gradients, in VASP, 2 runs (161 to 162 atoms): 499 to 756 s each on 16 vCPUs (AMD EPYC, Intel Xeon).", "LAK ground state, with core levels and field gradients, in VASP (161 atoms): 573 s on 16 vCPUs (Intel Xeon).", "HSE06 ground state, with core levels and field gradients, in VASP (161 atoms): 3,786 s on 16 vCPUs (AMD EPYC)."]}